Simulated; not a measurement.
{"formula": "V3Ir4Al8", "space_group": "Pm-3m", "property": "electric field gradients and quadrupole couplings", "method": {"name": "r²SCAN", "program": "dft", "known_error": "These runs use the DFT code's usual PAW data, as the ground state did."}, "notes": ["The gradients are for atoms at rest. Vzz is the tensor's principal value of largest size. A coupling is the size of eQVzz/h, for the isotope's tabulated quadrupole moment Q (Stone, IAEA, INDC(NDS)-0833, 2021). A site's number counts its element's sites in the structure's order.", "Spin–orbit coupling is left out, which can move the gradients at and beside Ir. In our tests it moved some heavy elements' by next to nothing, and Bi's in Bi₂Se₃ by over half.", "The gradients are those of the magnetic state, whose order, uneven filling of the orbitals or slight distortion can give a site a gradient or an asymmetry that the structure's symmetry forbids. Where it makes a site's atoms differ, the largest is given. An NQR line leaves out the hyperfine field of that order, which would split it.", "The remaining notes are on the crystal's structure and ground state.", "r²SCAN can give a metal moments that are too large, or that the real one lacks, and can choose the wrong order."], "caution": "Some of these results are doubtful; see the notes after them.", "values": {"sites": {"V": {"Vzz_1e21_V_per_m2": 0.15, "asymmetry": 0.0, "isotope": "51V", "quadrupole_coupling_size_MHz": 0.193, "highest_NQR_line_MHz": 0.041}, "Ir1": {"Vzz_1e21_V_per_m2": 0.0}, "Ir2": {"Vzz_1e21_V_per_m2": 15.2, "asymmetry": 0.0, "Vzz_axis": "along ⟨100⟩", "isotope": "191Ir", "quadrupole_coupling_size_MHz": 300, "highest_NQR_line_MHz": 150}, "Al": {"Vzz_1e21_V_per_m2": 1.82, "asymmetry": 0.0, "isotope": "27Al", "quadrupole_coupling_size_MHz": 6.46, "highest_NQR_line_MHz": 1.94}}}, "structure": {"cell": {"a": 6.012}, "sites": [["V", "3c", 0, 0.5, 0.5], ["Ir", "1b", 0.5, 0.5, 0.5], ["Ir", "3d", 0.5, 0, 0], ["Al", "8g", 0.243, 0.243, 0.243]], "relaxed_in": "r²SCAN", "starting_structure": "a guess, made by putting other elements into another crystal's structure, and relaxing or resizing it with learned potentials"}, "ground_state": {"method": "r²SCAN", "program": "dft", "energy_above_hull_meV_per_atom": 0, "magnetic_order": "ferromagnetic"}, "notes_on_the_results": {"notes": ["By Löwdin's projections in the DFT code, Ir2's d orbitals hold 8.22 electrons, and dxy + dx²−y² − (dxz + dyz)/2 − dz² is −0.13, with z along the axis of Vzz. These counts move charge from anions to cations, so they compare only between sites with like neighbours, and to about 0.03 electron. A positive imbalance makes Vzz more positive, but uneven p orbitals, which aren't counted, often outweigh it.", "The gradient at Ir2 is less sure than the known error says.", "At V and Al, a coarser mesh of k-points may change the gradient by up to a quarter, or by 0.04 × 10²¹ V/m² where it is small."]}, "run_times": {"this_property": ["r²SCAN single point with electric field gradients (15 atoms, 864 k-points, spin-polarised): 7.2 min on 4 vCPUs (Intel Xeon).", "r²SCAN single point with electric field gradients on a coarser k-mesh as a check (15 atoms, 500 k-points, spin-polarised): 94 s on 4 vCPUs (Intel Xeon).", "r²SCAN single point (15 atoms, 432 k-points, spin-polarised): 44 s on 4 vCPUs (AMD EPYC).", "Together these used 38 vCPU-minutes."]}}